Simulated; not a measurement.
{"formula": "Y3Ag2Sn", "space_group": "Cmmm", "property": "electric field gradients and quadrupole couplings", "method": {"name": "r²SCAN", "program": "dft", "known_error": "In our tests on 74 crystals, 83 quadrupole couplings of various elements lay typically 10% from the measured ones, and within 25% four times in five, though small ones can be far off."}, "notes": ["The gradients are for atoms at rest. Vzz is the tensor's principal value of largest size. A site's number counts its element's sites in the structure's order.", "Spin–orbit coupling is left out, which can move the gradients at and beside Sn. In our tests it moved some heavy elements' by next to nothing, and Bi's in Bi₂Se₃ by over half."], "caution": "Some of these results are doubtful; see the notes after them.", "values": {"sites": {"Y1": {"Vzz_1e21_V_per_m2": 0.4, "asymmetry": 0.58}, "Y2": {"Vzz_1e21_V_per_m2": 0.65, "asymmetry": 0.11}, "Ag": {"Vzz_1e21_V_per_m2": -1.94, "asymmetry": 0.66, "Vzz_axis": "along c"}, "Sn": {"Vzz_1e21_V_per_m2": -3.91, "asymmetry": 0.3}}}, "structure": {"cell": {"a": 5.11, "b": 15.55, "c": 3.761}, "sites": [["Y", "2a", 0, 0, 0], ["Y", "4i", 0, 0.33, 0], ["Ag", "4j", 0, 0.1722, 0.5], ["Sn", "2c", 0.5, 0, 0.5]], "relaxed_in": "r²SCAN", "starting_structure": "a calculated one from the Alexandria database"}, "ground_state": {"method": "r²SCAN", "program": "dft", "energy_above_hull_meV_per_atom": 91, "magnetic_order": "none"}, "notes_on_the_results": {"notes": ["By Löwdin's projections, Ag's d orbitals hold 9.75 electrons, and dxy + dx²−y² − (dxz + dyz)/2 − dz² is +0.01, with z along the axis of Vzz. These counts move charge from anions to cations, so they compare only between sites with like neighbours, and to about 0.03 electron. A positive imbalance makes Vzz more positive, but uneven p orbitals, which aren't counted, often outweigh it.", "At Y1, Y2 and Sn, a coarser mesh of k-points may change the gradient by up to a quarter, or by 0.04 × 10²¹ V/m² where it is small."]}, "run_times": {"this_property": ["r²SCAN single point with electric field gradients, 2 runs (6 atoms): 11 s (1,296 k-points) and 12 s (2,688 k-points) on 16 vCPUs (AMD EPYC).", "r²SCAN single point (6 atoms, 560 k-points): 21 s on 4 vCPUs (AMD EPYC).", "Together these used 7.5 vCPU-minutes."]}}